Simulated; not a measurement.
{"formula": "Sr2NiHfO6", "space_group": "Fm-3m", "property": "effective masses", "method": {"name": "r²SCAN+U without spin–orbit coupling or phonons, as the bare bands' conductivity masses, averaged over each edge's carriers at 300 K", "program": "The DFT code and BoltzTraP2 26.3.1", "known_error": "We have no test on the edges of a gap that may lie between d levels, whose masses depend strongly on the functional and the U."}, "notes": ["The distance to the next band is the least at one k-point, among the states within 0.1 eV of the edge.", "The remaining notes are on the crystal's structure and ground state.", "In a compound of low-spin Fe, Co or Ni without moments, the gap in r²SCAN+U can be too wide as well as too narrow."], "caution": "Some of these results are doubtful; see the notes after them.", "structure": {"cell": {"a": 7.821}, "sites": [["Sr", "8c", 0.25, 0.25, 0.25], ["Ni", "4a", 0, 0, 0], ["Hf", "4b", 0.5, 0.5, 0.5], ["O", "24e", 0.2388, 0, 0]], "relaxed_in": "r²SCAN+U (U = 2.4 eV on Ni)", "starting_structure": "a calculated one from the Alexandria database"}, "values": {"electron_mass_mₑ": 0.55, "electron_density_of_states_mass_mₑ": 4.7, "effective_density_of_conduction_states_at_300_K_per_cm3": 2.6e+20, "conduction_bottom_at": "X", "distance_to_the_next_conduction_band_eV": 0.0, "hole_mass_mₑ": 1.9, "hole_density_of_states_mass_mₑ": 5.5, "effective_density_of_valence_states_at_300_K_per_cm3": 3.3e+20, "valence_top_at": "Γ", "distance_to_the_next_valence_band_eV": 0.0}, "ground_state": {"method": "r²SCAN+U", "program": "dft", "energy_above_hull_meV_per_atom": 64, "magnetic_order": "none"}, "notes_on_the_results": {"notes": ["The conduction band comes within 0.02 eV of its bottom at Γ too.", "Three bands meet at the valence top, to within 5 meV.", "The gap of these bands, 1.12 eV, is well under HSE06's with spin–orbit coupling, 2.31, but HSE06 can overstate the gaps of such compounds, so either may be the nearer."]}, "run_times": {"this_property": ["r²SCAN+U single point with band energies, 3 runs (10 atoms, 7×7×7 k-mesh): from 10 s (bands at 1 k-point) to 28 s (bands at 117 k-points) on 4 vCPUs (Intel Xeon), summing to 49 s.", "r²SCAN+U single point with band energies, 4 runs (10 atoms, 7×7×7 k-mesh): from 5 s (bands at 240 k-points) to 21 s (bands at 320 k-points) on 16 vCPUs, summing to 41 s.", "BoltzTraP2, band interpolation and Boltzmann transport (10 atoms, 8 bands, 597 irreducible k-points): 21 s on 4 vCPUs (AMD EPYC).", "Together these used 16 vCPU-minutes."]}}